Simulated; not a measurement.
{"formula": "MgIn4Sn5", "space_group": "P4/mmm", "property": "electric field gradients and quadrupole couplings", "method": {"name": "r²SCAN", "program": "dft", "known_error": "In our tests on 74 crystals, 83 quadrupole couplings of various elements lay typically 10% from the measured ones, and within 25% four times in five, though small ones can be far off."}, "notes": ["Spin–orbit coupling is left out, which can move the gradients at and beside In and Sn. In our tests it moved some heavy elements' by next to nothing, and Bi's in Bi₂Se₃ by over half.", "The remaining notes are on the crystal's structure and ground state.", "r²SCAN puts grey tin, the reference for Sn, about 0.1 eV per atom too far below white tin, the metal (against the real difference in Mehl et al., arXiv:2010.07168). So a metal's formation energy can be about 0.1 eV too high for each Sn atom, as our fit to measured intermetallics also finds, with a wide scatter. That changes its energy above the hull only where elemental Sn is a competing phase."], "caution": "Some of these results are doubtful; see the notes after them.", "values": {"sites": null}, "structure": {"cell": {"a": 4.048, "c": 16.014}, "sites": [["Mg", "1a", 0, 0, 0], ["In", "2g", 0, 0, 0.1949], ["In", "2g", 0, 0, 0.3974], ["Sn", "1d", 0.5, 0.5, 0.5], ["Sn", "2h", 0.5, 0.5, 0.0956], ["Sn", "2h", 0.5, 0.5, 0.2952]], "relaxed_in": "r²SCAN", "starting_structure": "a calculated one from the Alexandria database"}, "ground_state": {"method": "r²SCAN", "program": "dft", "energy_above_hull_meV_per_atom": 135, "magnetic_order": "none"}, "notes_on_the_results": {"notes": ["The gradients are for atoms at rest. Vzz is the tensor's principal value of largest size, in 10²¹ V/m², and η its asymmetry. C_Q is the size of eQVzz/h, for ¹¹⁵In, which has spin 9/2 and Q = +772 mb (Stone, IAEA, INDC(NDS)-0833, 2021). A site's number counts its element's sites in the structure's order. None is given as a value, since a gradient at In didn't settle.", "At In1, Vzz = −3.05 along c (along its bonds to In and Mg) and η = 0, so ¹¹⁵In has C_Q = 56.9 MHz and its highest NQR line at 9.48 MHz. A coarser mesh of k-points changes it by 9%.", "The gradient at In2 didn't settle, since its Vzz of about +0.19 changes by 0.23 on a coarser mesh of k-points.", "By Löwdin's projections, In1's p orbital along the axis of Vzz holds 0.70 electrons, and the two across it 0.57 each on average. These counts move charge from anions to cations, so they compare only between sites with like neighbours, and to about 0.03 electron. In our tests an imbalance of under 0.2 electron followed the gradient poorly.", "Vzz at other sites: Mg −0.21, Sn1 +1.49, Sn2 +2.20, Sn3 +0.70.", "At another element's site that isn't called unsure, a coarser mesh of k-points may change the gradient by up to a quarter, or by 0.04 × 10²¹ V/m² where it is small."]}, "run_times": {"this_property": ["r²SCAN single point with electric field gradients, 2 runs (10 atoms): 9 s (726 k-points) and 15 s (1,536 k-points) on 16 vCPUs (AMD EPYC).", "r²SCAN single point (10 atoms, 324 k-points): 22 s on 4 vCPUs (AMD EPYC).", "Together these used 7.9 vCPU-minutes."]}}